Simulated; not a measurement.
{"subject": "A step of wet etching: the Si–O bond of Si(C(CH₃)₃)(CH₃)₂–OSiH₃, attacked in water by HF with H₃O⁺, with 3 further water molecules", "context": "The cluster is a free molecule that stands for one site of a silylated oxide or low-k film, with no lattice to hold it. The etchant is met in acidified HF. Clusters and etchants are crossed systematically, so this needn't be a workable etch, and one step's rate isn't a film's etch rate.", "cluster_smiles": "CC(C)(C)[Si:1](C)(C)[O:2][SiH3]", "etchant_smiles": "[FH:3].[OH3+]", "numbered_atoms": "1 is the centre, 2 leaves it, and 3 or an atom like it attacks. Protons on N, O, S and halogens are free to move, so the names are of the starting forms.", "total_charge": 1, "method": {"search": "A learned potential (OrbMol-v2), with a correction for the solvent that we fitted to DFT, searched at random for the complexes, intermediates and saddles, with protons passing directly or by way of the other molecules. It kept only paths on which the named etchant breaks the named bond, though a water may bind the centre too, and which leave the cluster's other bonds whole. So an attack by another of the molecules, on another bond or on a capping group may be faster. Most of that search ran on a quicker network that we taught to copy the potential, which then refined the lowest. All structures are closed shells, so no path by way of radicals, or of the solid's own electrons and holes, was searched.", "structures_and_vibrations": "B3LYP-D4 in PySCF, in a C-PCM continuum of water with SMD's radii (but at least 2 Å for metals), then converged the lowest candidates, followed each saddle downhill to both its ends by relaxations in short steps, and gave the vibrations, by differences of its forces. Its basis is def2-SVP on H to F, and def2-TZVP on heavier atoms without the main groups' f functions, with diffuse functions on N, chalcogens and halogens. Every structure, vibration and energy here is from DFT or beyond. ", "energies": "Final energies are single points by PySCF, in the def2-TZVPD basis with density fitting, in SMD's continuum of water at 25 °C, with SMD18's radii for Br and I and at least 2 Å for each metal. Elements past Kr have def2's scalar-relativistic core potentials, and there is no other relativity, no spin–orbit coupling and no counterpoise correction. The second continuum is C-PCM, with 1.2 times the van der Waals radii (1.32 Å for H, and at least 2.4 Å for metals) and no surface tensions. The values in a vacuum are on the same structures. There most ions with two or more negative charges don't bind their last electrons, which only the basis holds in. CCSD(T) is a composite estimate of its basis limit in a vacuum, with ωB97M-V's solvation energy added: Hartree–Fock in quadruple zeta, MP2's correlation extrapolated from triple and quadruple zeta (both by PySCF), and Psi4's DLPNO-CCSD(T) less its local MP2 in triple zeta, with its normal cut-offs, but for a tight one on pairs and looser ones on triples. The bases are jun-cc-pV(n+d)Z for H, B to F and Al to Cl, cc-pwCVnZ for the d block, and aug-cc-pwCVnZ less its highest diffuse shell for the heavier p block, with core potentials from Cu on. The d block's outer cores and the heavier p block's d shells are correlated, and other cores are frozen. On 14 small reactions of ours, the local approximation was 0.014 eV (0.6% of their mean size) from canonical CCSD(T) on average, and at most 0.04 eV (3%), and bound every complex a little too weakly.", "charges_and_bond_orders": "Charges, Wiberg's bond orders (both in intrinsic atomic orbitals) and frontier levels are ωB97M-V's in SMD. Atoms are numbered by their lines in that point's own structure, and angles are in degrees.", "free_energies": "A free energy adds to each method's energy the zero-point and thermal terms of a rigid rotor and harmonic oscillator, with Grimme's free-rotor entropy for soft modes, at 1 mol/L. Each state is the lowest arrangement that was found for it, with no symmetry number or entropy of conformers, so values are for one bond. Changes of conformer and of hydrogen bonds, the moves of protons away from an intermediate's centre or within the reactants' and products' complexes, and a metal's uptake of water are all taken to be fast.", "barriers_and_rates": "The barrier is the largest rise in free energy along the path, from the separate reactants, their complex, or any intermediate that is reached before that rise's top. B3LYP-D4, with estimated thermal terms, judges which minima off the path are so reached. But where such a minimum seemed deep enough to raise the barrier, and its way in lay within about 30 kJ/mol of that top, ωB97M-V at 25 °C settles it for all methods. Every method's barrier is along the path that is lowest by ωB97M-V, which needn't be its own lowest. Rates are Eyring's, with no tunnelling or recrossing. The continuum is that of pure water at 25 °C at every temperature, which is a rough stand-in for a hot or concentrated bath, and its own entropy is counted in the energy. Bringing molecules together costs a gas's entropy here, so a barrier from the separate reactants probably grows too fast with temperature, by roughly 15 kJ/mol in 100 K, and these rates give no reliable activation energy."}, "known_errors": "These calculations missed their check against measurements, in every method. On 31 measured rates of molecules in water, ωB97M-V's barriers are 13 kJ/mol (17%) off on average, which is over a hundredfold in rate. It orders 49 of 53 clearly different pairs of molecules' rates rightly, but its differences are about as far off as the measured ones are large. Against 19 etch rates of Si, Ge and their compounds, each taken as one site's barrier, it's 27 kJ/mol (30%) off, and orders only 16 of 21 clear pairs rightly, so it doesn't predict selectivities. Its 22 activation energies are 30 kJ/mol (51%) too low on average. No molecule tested an oxidation, fluoride's attack on Si, or any bond of Si or Ge but Si–O, and nothing tested HfO₂, ZrO₂, a low-k film or any III–V compound but AlN. For Si–O bonds, ωB97M-V's barriers are 13 kJ/mol (19%) too high on average for four methylsiloxanes with H₃O⁺ and OH⁻, but 30 (30%) too low against six etch rates of silica. In our own tests, three new searches in place of the one, with an earlier and less thorough way of following them up, moved 102 barriers by 4 kJ/mol (6%) on average, 13 of them by over 10, and by at most 26. Converging and vibrating the structures again in a triple-zeta basis on every atom moved 21 smaller cases' barriers by 1.2 kJ/mol (1.4%) on average, and by at most 4. The forces leave out the grid's response. Adding it, on a finer grid, moved 34 structures' free energies by 0.3 kJ/mol on average (0.4% of a typical barrier), and by at most 3.", "separate_reactants": {"about": "The zero of every level is the cluster alone at 1 mol/L, and the etchant together with its waters at 1 mol/L, each in the continuum. That leaves out the coming together of HF and H₃O⁺ from a dilute bath, whose free energy is +21 kJ/mol by ωB97M-V at 1 mol/L, from three waters round each.", "cluster": {"centre": "Si5", "centre's_charge": 1.55, "centre's_neighbours": [{"atoms": "Si5–O8", "group": "O(Si), which leaves", "length_ang": 1.67, "bond_order": 0.71, "charge": -1.0, "hydrogen_bonds_accepted": 0}, {"atoms": "Si5–C2", "group": "C(C)(C)(C)", "length_ang": 1.896, "bond_order": 0.76, "charge": -0.34, "angle_from_the_leaving_atom": 108}, {"atoms": "Si5–C6", "group": "CH₃", "length_ang": 1.864, "bond_order": 0.84, "charge": -0.9, "angle_from_the_leaving_atom": 106}, {"atoms": "Si5–C7", "group": "CH₃", "length_ang": 1.866, "bond_order": 0.83, "charge": -0.91, "angle_from_the_leaving_atom": 108}], "highest_filled_eV": -9.351, "lowest_empty_eV": 0.947}, "etchant_with_its_waters": {"molecules": "HF + H₃O⁺ + 3 H₂O", "highest_filled_eV": -12.274, "imaginary_modes_counted_as_real_per_cm": ["30i"]}}, "mechanism": "direct: no adduct of the new group was found to lie on the path", "lowest_path_found": [{"point": "the reactants' complex", "molecules": "Si₂C₆H₁₈O + HF + H₃O⁺ + 3 H₂O", "free_energy_at_25_C_kJ_per_mol": {"ωB97M-V": 21.1, "PBE0-D3(BJ)": 18.6, "r²SCAN-D4": 21.4, "LC-ωPBE-D3(BJ)": 20.6, "ωB97M-V in C-PCM": 25.3}, "energy_without_thermal_terms_by_ωB97M-V_kJ_per_mol": -36.9, "centre": "Si5", "centre's_charge": 1.53, "centre's_neighbours": [{"atoms": "Si5–O8", "group": "O(Si), which leaves", "length_ang": 1.703, "bond_order": 0.67, "charge": -0.97, "hydrogen_bonds_accepted": 1}, {"atoms": "Si5–C2", "group": "C(C)(C)(C)", "length_ang": 1.891, "bond_order": 0.78, "charge": -0.33, "angle_from_the_leaving_atom": 107}, {"atoms": "Si5–C6", "group": "CH₃", "length_ang": 1.864, "bond_order": 0.86, "charge": -0.9, "angle_from_the_leaving_atom": 107}, {"atoms": "Si5–C7", "group": "CH₃", "length_ang": 1.86, "bond_order": 0.85, "charge": -0.89, "angle_from_the_leaving_atom": 106}], "imaginary_modes_counted_as_real_per_cm": ["22i"]}, {"point": "saddle 1", "what": "Between the two ends of its descents, Si5–F10 forms, Si5–O8 breaks, H33 moves from F10 to O13, H35 moves from O11 to O8 and H39 moves from O13 to O14.", "unstable_mode_per_cm": "252i", "that_mode_mostly_changes": ["F10–H33", "O13–H33", "Si5–F10"], "free_energy_at_25_C_kJ_per_mol": {"ωB97M-V": 99.3, "PBE0-D3(BJ)": 111.6, "r²SCAN-D4": 107.7, "LC-ωPBE-D3(BJ)": 108.6, "ωB97M-V in C-PCM": 102.8}, "energy_without_thermal_terms_by_ωB97M-V_kJ_per_mol": 32.7, "centre": "Si5", "centre's_charge": 1.48, "centre's_neighbours": [{"atoms": "Si5–O8", "group": "OH(Si), which leaves", "length_ang": 1.913, "bond_order": 0.41, "charge": -0.84, "hydrogen_bonds_accepted": 0}, {"atoms": "Si5–C2", "group": "C(C)(C)(C)", "length_ang": 1.923, "bond_order": 0.81, "charge": -0.31, "angle_from_the_leaving_atom": 98}, {"atoms": "Si5–C6", "group": "CH₃", "length_ang": 1.873, "bond_order": 0.88, "charge": -0.86, "angle_from_the_leaving_atom": 92}, {"atoms": "Si5–C7", "group": "CH₃", "length_ang": 1.865, "bond_order": 0.88, "charge": -0.88, "angle_from_the_leaving_atom": 94}, {"atoms": "Si5–F10", "group": "F", "length_ang": 2.184, "bond_order": 0.21, "charge": -0.57, "hydrogen_bonds_accepted": 1, "angle_from_the_leaving_atom": 173}], "other_changing_bonds": [{"atoms": "O8–H35", "length_ang": 1.053, "bond_order": 0.6}, {"atoms": "F10–H33", "length_ang": 1.157, "bond_order": 0.39}, {"atoms": "O11–H35", "length_ang": 1.458, "bond_order": 0.23}, {"atoms": "O13–H33", "length_ang": 1.193, "bond_order": 0.43}]}, {"point": "the products' complex", "molecules": "SiC₆H₁₅F + SiH₄O + H₃O⁺ + 3 H₂O", "free_energy_at_25_C_kJ_per_mol": {"ωB97M-V": 8.7, "PBE0-D3(BJ)": 10.8, "r²SCAN-D4": 11.7, "LC-ωPBE-D3(BJ)": 14.9, "ωB97M-V in C-PCM": 10.5}, "energy_without_thermal_terms_by_ωB97M-V_kJ_per_mol": -51.0, "centre": "Si5", "centre's_charge": 1.61, "centre's_neighbours": [{"atoms": "Si5–O8", "group": "OH(Si), which leaves", "length_ang": 5.788, "bond_order": 0, "charge": -0.89, "hydrogen_bonds_accepted": 1}, {"atoms": "Si5–C2", "group": "C(C)(C)(C)", "length_ang": 1.887, "bond_order": 0.78, "charge": -0.34}, {"atoms": "Si5–C6", "group": "CH₃", "length_ang": 1.855, "bond_order": 0.86, "charge": -0.91}, {"atoms": "Si5–C7", "group": "CH₃", "length_ang": 1.856, "bond_order": 0.86, "charge": -0.91}, {"atoms": "Si5–F10", "group": "F", "length_ang": 1.673, "bond_order": 0.57, "charge": -0.56, "hydrogen_bonds_accepted": 1}], "imaginary_modes_counted_as_real_per_cm": ["8i"]}], "barrier": {"at_25_C_kJ_per_mol": {"ωB97M-V": 99.3, "PBE0-D3(BJ)": 111.6, "r²SCAN-D4": 107.7, "LC-ωPBE-D3(BJ)": 108.6, "ωB97M-V in C-PCM": 102.8}, "range_over_the_methods_kJ_per_mol": 12.3, "that_range_as_percent_of_ωB97M-V's_barrier": 12, "by_ωB97M-V_it_runs": "from the separate reactants to saddle 1", "its_parts_by_ωB97M-V_kJ_per_mol": {"energy_in_a_vacuum": -25.5, "the_continuum": 58.2, "zero_point_energy": 10.4, "thermal_enthalpy": 0.3, "minus_T_times_entropy": 55.9}, "the_same_rise_by_the_structures'_B3LYP-D4_kJ_per_mol": 118.2}, "rates": [{"celsius": 25, "barrier_by_ωB97M-V_kJ_per_mol": 99.3, "log10_of_the_rate_per_second_with_1_mol_per_L_of_etchant_with_its_parts_together": {"ωB97M-V": -4.6, "PBE0-D3(BJ)": -6.8, "r²SCAN-D4": -6.1, "LC-ωPBE-D3(BJ)": -6.2, "ωB97M-V in C-PCM": -5.2}}, {"celsius": 80, "barrier_by_ωB97M-V_kJ_per_mol": 109.7, "log10_of_the_rate_per_second_with_1_mol_per_L_of_etchant_with_its_parts_together": {"ωB97M-V": -3.4, "PBE0-D3(BJ)": -5.2, "r²SCAN-D4": -4.6, "LC-ωPBE-D3(BJ)": -4.7, "ωB97M-V in C-PCM": -3.9}}], "net_reaction": {"about": "That bond's reaction with the neutral reagent, between separate molecules in the continuum with no explicit water, each at 1 mol/L but for water, which is pure. Against eight measured equilibria, ωB97M-V's net reactions are 28 kJ/mol (109%) too favourable for the four in which HF replaces a borate's OH, and 6 (47%) off on average for the rest. Against the NBS tables (Wagman et al., J. Phys. Chem. Ref. Data 11, Suppl. 2, 1982), ωB97M-V in SMD hydrates a lone HF 14 kJ/mol (43%) too weakly, and a water 4 kJ/mol (16%) too strongly, which by itself makes the side with HF too high.", "smiles": "CC(C)(C)[Si](C)(C)O[SiH3] + F >> CC(C)(C)[Si](C)(C)F + O[SiH3]", "free_energy_at_25_C_kJ_per_mol": {"ωB97M-V": -36.7, "PBE0-D3(BJ)": -34.2, "r²SCAN-D4": -39.7, "LC-ωPBE-D3(BJ)": -32.7, "CCSD(T)": -34.8, "ωB97M-V in C-PCM": -33.5}, "energy_without_thermal_terms_by_ωB97M-V_kJ_per_mol": -28.0}, "starts_in_the_search": 9102, "series": ["Si(CH₃)₂R–OSiH₃, in which what changes is the group R on the centre", "Si(C(CH₃)₃)(CH₃)₂–OSiH₃ with each etchant"], "structures_ang": {"the separate cluster": ["C 1.562 0.671 -1.296", "C 0.723 -0.469 -0.688", "C 1.554 -1.193 0.389", "C 0.338 -1.471 -1.793", "Si -0.854 0.246 0.084", "C -1.933 1.071 -1.192", "C -1.810 -1.057 1.018", "O -0.410 1.438 1.165", "Si 0.315 1.786 2.587", "H 1.009 1.217 -2.077", "H 1.873 1.401 -0.532", "H 2.480 0.265 -1.761", "H 1.006 -2.042 0.830", "H 2.486 -1.592 -0.051", "H 1.847 -0.519 1.211", "H -0.228 -0.988 -2.606", "H -0.276 -2.300 -1.402", "H 1.246 -1.915 -2.241", "H -2.323 0.333 -1.911", "H -1.379 1.838 -1.755", "H -2.795 1.558 -0.705", "H -2.095 -1.886 0.350", "H -1.218 -1.476 1.847", "H -2.733 -0.627 1.439", "H -0.334 2.983 3.178", "H 0.195 0.650 3.537", "H 1.756 2.078 2.376"], "the reactants' complex": ["C 0.523 -0.620 1.142", "C -0.324 0.623 1.474", "C 0.246 1.314 2.729", "C -1.779 0.190 1.739", "Si -0.273 1.841 0.029", "C -1.194 3.417 0.406", "C 1.459 2.197 -0.545", "O -1.061 1.093 -1.282", "Si -2.533 1.346 -2.014", "F -1.084 -3.024 -1.884", "O 0.176 -0.897 -2.519", "O 2.445 -3.193 0.162", "O -0.123 -3.997 0.048", "O 2.554 -1.381 -1.896", "H 0.470 -1.350 1.969", "H 1.584 -0.366 0.992", "H 0.168 -1.126 0.232", "H 1.282 1.659 2.574", "H 0.257 0.609 3.579", "H -0.358 2.185 3.029", "H -1.820 -0.494 2.605", "H -2.209 -0.344 0.876", "H -2.432 1.049 1.964", "H -1.237 4.069 -0.482", "H -2.224 3.227 0.747", "H -0.674 3.972 1.203", "H 1.967 1.281 -0.885", "H 1.448 2.915 -1.381", "H 2.055 2.633 0.272", "H -2.526 2.639 -2.737", "H -2.729 0.232 -2.968", "H -3.615 1.351 -1.003", "H -0.654 -3.459 -0.998", "H -0.226 -0.133 -2.004", "H -0.341 -1.729 -2.279", "H 1.176 -1.050 -2.227", "H 3.083 -3.921 0.080", "H 2.646 -2.774 1.016", "H 0.830 -3.711 0.126", "H -0.567 -3.664 0.845", "H 3.048 -0.600 -1.601", "H 2.564 -2.010 -1.131"], "saddle 1": ["C -1.022 -1.600 0.390", "C -1.514 -0.258 -0.185", "C -2.510 -0.524 -1.335", "C -2.292 0.484 0.923", "Si -0.032 0.773 -0.849", "C 1.762 0.330 -0.546", "C -0.429 1.988 -2.207", "O -0.012 2.102 0.527", "Si -0.457 3.732 0.599", "F 0.203 -0.730 -2.416", "O 0.874 1.122 2.662", "O 2.141 -1.332 2.391", "O 1.457 -2.694 -2.122", "O 2.020 -3.306 0.360", "H -0.518 -2.217 -0.366", "H -1.882 -2.178 0.772", "H -0.323 -1.454 1.228", "H -3.373 -1.093 -0.946", "H -2.059 -1.106 -2.150", "H -2.901 0.414 -1.760", "H -1.690 0.640 1.829", "H -3.169 -0.122 1.210", "H -2.666 1.463 0.586", "H 2.215 0.932 0.253", "H 2.327 0.512 -1.473", "H 1.883 -0.730 -0.290", "H -1.353 2.545 -1.984", "H 0.391 2.715 -2.326", "H -0.573 1.477 -3.167", "H -0.304 4.116 2.018", "H 0.447 4.515 -0.267", "H -1.857 3.871 0.152", "H 0.811 -1.700 -2.248", "H 0.148 0.975 3.288", "H 0.353 1.694 1.426", "H 1.299 0.236 2.537", "H 1.982 -1.816 3.218", "H 3.084 -1.102 2.424", "H 1.663 -2.896 -1.149", "H 0.950 -3.449 -2.463", "H 2.040 -2.595 1.042", "H 2.888 -3.735 0.415"], "the products' complex": ["C -0.696 1.253 2.588", "C -0.019 0.472 1.441", "C -0.480 1.046 0.086", "C -0.412 -1.016 1.531", "Si 1.850 0.659 1.618", "C 2.521 -0.047 3.198", "C 2.456 2.383 1.294", "O -2.220 -1.540 -1.862", "Si -3.580 -1.776 -0.943", "F 2.521 -0.277 0.405", "O 1.896 -1.139 -2.053", "O 0.106 -2.885 -1.802", "O -1.763 0.837 -3.061", "O 0.943 0.693 -3.515", "H -0.442 2.325 2.562", "H -1.794 1.170 2.500", "H -0.411 0.860 3.577", "H -1.573 0.937 -0.017", "H -0.014 0.520 -0.760", "H -0.243 2.117 -0.009", "H -0.106 -1.465 2.489", "H 0.038 -1.609 0.719", "H -1.508 -1.121 1.452", "H 2.211 -1.094 3.339", "H 2.154 0.538 4.057", "H 3.622 -0.003 3.203", "H 2.155 2.738 0.296", "H 2.040 3.076 2.043", "H 3.555 2.427 1.364", "H -4.769 -1.994 -1.807", "H -3.325 -2.987 -0.132", "H -3.835 -0.610 -0.063", "H 0.178 -3.311 -0.932", "H -2.084 -0.668 -2.318", "H 1.506 -0.363 -2.628", "H 2.114 -0.783 -1.159", "H -0.773 -2.419 -1.796", "H 1.333 1.559 -3.316", "H -2.294 1.012 -3.856", "H -1.983 1.556 -2.446", "H 1.150 -1.869 -1.931", "H -0.028 0.796 -3.357"]}, "run_times": ["search by a learned potential (OrbMol-v2) plus a model of solvation (42 atoms): 1,230 s on 32 vCPUs (AMD EPYC).", "convergence of saddles, with the descents to their ends, by B3LYP-D4 in C-PCM water, in PySCF (42 atoms): 1,749 s on 16 vCPUs (AMD EPYC).", "relaxation of the lowest candidates by B3LYP-D4 in C-PCM water, in PySCF, 2 runs (42 atoms): 974 to 1,022 s each on 16 vCPUs (AMD EPYC).", "vibrations by B3LYP-D4 in C-PCM water, in PySCF, 3 runs (42 atoms): 1,614 to 2,441 s each on 32 vCPUs (AMD EPYC, Intel Xeon).", "search by a learned potential (OrbMol-v2) plus a model of solvation, 3 runs (15 to 27 atoms): 37 to 463 s each on 16 vCPUs (AMD EPYC, Intel Xeon).", "relaxation of the lowest candidates by B3LYP-D4 in C-PCM water, in PySCF (27 atoms): 249 s on 8 vCPUs (AMD EPYC).", "vibrations by B3LYP-D4 in C-PCM water, in PySCF, 2 runs (23 to 27 atoms): 352 to 743 s each on 16 vCPUs (AMD EPYC).", "relaxation of the lowest candidates by B3LYP-D4 in C-PCM water, in PySCF, 4 runs (2 to 23 atoms): 12 to 165 s each on 4 vCPUs (AMD EPYC, Intel Xeon).", "vibrations by B3LYP-D4 in C-PCM water, in PySCF, 3 runs (2 to 15 atoms): 7 to 311 s each on 4 vCPUs (AMD EPYC).", "search by a learned potential (OrbMol-v2) plus a model of solvation, 2 runs (2 to 6 atoms): 11 to 18 s each on 4 vCPUs (AMD EPYC).", "def2-TZVPD single points in PySCF, in four functionals in SMD water, and in ωB97M-V also in C-PCM and a vacuum, 3 runs (42 atoms): 1,588 to 1,690 s each on 8 vCPUs (AMD EPYC, Intel Xeon).", "def2-TZVPD single points in PySCF, in four functionals in SMD water, and in ωB97M-V also in C-PCM and a vacuum, 5 runs (2 to 27 atoms): 11 to 646 s each on 4 vCPUs (AMD EPYC)."]}